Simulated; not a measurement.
{"formula": "Y2Rh3Pt", "space_group": "R-3m", "property": "optical response and colour of a metal", "method": {"name": "r²SCAN", "program": "dft", "known_error": "In our tests on 21 metals, its reflectance near 633 nm missed the measured one by 4 percentage points in the median, but by 19 to 28 in copper, TiN and AuAl₂, and in an earlier test by 38 in VN."}, "notes": ["The spectrum is that of independent particles, without local fields or spin–orbit coupling. The free electrons' damping isn't calculated, but taken as 0.1 eV. The transitions between bands are smeared by 0.1 eV, and their lifetimes, which would smooth peaks and dips, are left out.", "A reflectance is a flat surface's at normal incidence, and the colour is that of its mirror reflection in daylight. They and ε are means over polarisations. The film is free-standing and has that mean ε, and the sunlight is AM1.5G. The sphere is far smaller than the wavelength, and a value for a range is a mean over photon energy.", "The lowest plasmon is taken as the first energy at which ε₁ rises through zero with an ε₂ under 2, or under 5 if that zero is sharp. The strongest peak of energy loss can lie far higher. Over 8 eV ε₁ often grazes zero, so the plasmon can be many eV wide, and another zero could have counted. Its energy hasn't been tested against measurement."], "structure": {"cell": {"a": 5.322, "c": 13.072}, "sites": [["Y", "6c", 0, 0, 0.3758], ["Rh", "9d", 0.5, 0, 0.5], ["Pt", "3a", 0, 0, 0]], "relaxed_in": "r²SCAN", "starting_structure": "a calculated one from the Alexandria database"}, "values": {"unscreened_plasma_energy_of_free_electrons_eV": 3.64, "polarisation_of_plasmon_and_onset": "none, as they are those of the mean ε", "lowest_plasmon_eV": 9.85, "interband_onset_eV": null, "reflectance_percent": {"450 nm": 61, "550 nm": 60, "633 nm": 66, "650 nm": 66}, "permittivity_at_633_nm": {"ε1": -9.5, "ε2": 27}, "interband_ε2": {"0.5 eV": 75, "0.75 eV": 58, "1 eV": 54, "1.25 eV": 44, "1.5 eV": 39, "2 eV": 26, "3 eV": 16, "5 eV": 7.4}, "plasmonic_quality_−ε1/ε2_at_633_nm": 0.35, "colour_CIELAB": {"L*": 83, "a*": 2, "b*": 0, "C*": 2}, "sunlight_absorbed_by_an_opaque_piece_percent": 35, "daylight_through_a_10_nm_film_percent": 18, "width_of_hyperbolic_range_eV": 0.0, "absorption_of_a_small_sphere_in_water_um2_per_um3": {"400 to 700 nm": 13, "700 to 1350 nm": 3.4}, "mean_interband_ε2_from_800_to_2500_nm": 52}, "ground_state": {"method": "r²SCAN", "program": "dft", "energy_above_hull_meV_per_atom": 0, "magnetic_order": "none"}, "notes_on_the_results": {"notes": ["The free electrons' plasma energy is 3.64 eV (3.6 across c and 3.7 along c). The mean ε₁ first rises through zero at 0.81 eV, but with an ε₂ of 56 that is too damped to count as a plasmon. The lowest zero that is sharp, or has little loss, is the plasmon at 9.85 eV.", "The mean ε₂ of the transitions between bands is already over 1 at 0.3 eV, the lowest energy that is looked at, so no onset is given. A clear window, in which it stays under 1 just above the plasmon, is looked for only where the plasmon lies under 5 eV.", "The absorption of a small sphere of it in water has no strong, clear peak between 0.5 and 5 eV, but rises to 68 μm² per μm³ by 5 eV. The sphere's plasmon needs ε₁ near −3.5 and a small ε₂.", "From 1.06 eV to 1.69 eV, ε₁ is negative for one polarisation and positive for another. But to count as hyperbolic it has to be larger in size than ε₂ in both, and no such range is 0.05 eV wide. Within that stretch it comes nearest at 1.49 eV, where ε is −7.8 + 39i across c and 8.0 + 40i along c."]}, "run_times": {"this_property": ["r²SCAN single point with independent-particle optics (6 atoms, 8×8×8 k-mesh, 109 bands, k·p interpolation between the k-points): 57 s on 4 vCPUs (AMD EPYC)."]}}